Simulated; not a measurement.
{"formula": "Ti2FeNi", "space_group": "Fm-3m", "property": "relaxed structure and formation energy", "method": {"name": "r²SCAN", "program": "dft", "known_error": "On magnetic metals in our tests, it missed measured formation enthalpies by 0.08 eV per atom and volumes by 2% on average. Its competing phases and elements may have used any of our builds. Put on one zero, their energies agreed within 0.13 meV per atom in nine of ten, but about one magnetic run in fifty ended in another state."}, "notes": ["A learned potential took the relaxation's first steps, and DFT finished it. No distortion of lower symmetry was looked for, except any that an order of spins or orbitals brings, so the crystal may be unstable against one.", "The hull is built from a list of measured and predicted phases of these elements, in the same method. Most of those were relaxed by a learned potential and then loosely by DFT, which in a few left the potential's cell as it was.", "In our tests the cohesive energies of 22 transition metals missed by 0.4 eV per atom on average, and a compound carries its elements' errors in proportion.", "The states at the Fermi level are averaged over about 0.1 eV.", "The formation energy is relative to ω-Ti (lower in r²SCAN than its usual form), ferromagnetic bcc Fe and ferromagnetic fcc Ni.", "Our list of phases has no other structure of this formula, so none was compared.", "r²SCAN puts the magnetic metals Cr, Fe and Co too low in energy beside many of their compounds, so one that has been made can seem unstable, most of all where that element is among its competing phases. In our tests, the formation energies of CoSb, Co₂P, Zr₂Co, HfCo₂, FeGe, FeSi and Cr₃Si lay about 0.1 to 0.2 eV per atom above measured ones, but those of Pt's alloys with Cr or Fe (CrPt₃, FePt, FePt₃ and Fe₃Pt) lay about as far below.", "r²SCAN can give a metal moments that are too large, or that the real one lacks, and can choose the wrong order."], "structure": {"cell": {"a": 5.977}, "sites": [["Ti", "8c", 0.25, 0.25, 0.25], ["Fe", "4a", 0, 0, 0], ["Ni", "4b", 0.5, 0.5, 0.5]], "relaxed_in": "r²SCAN", "before_relaxation": {"source": "a calculated one from the Alexandria database", "space_group": "Fm-3m", "cell": {"a": 5.963}, "sites": [["Ti", "8c", 0.25, 0.25, 0.25], ["Fe", "4a", 0, 0, 0], ["Ni", "4b", 0.5, 0.5, 0.5]]}}, "values": {"formation_energy_eV_per_atom": -0.265, "energy_above_hull_meV_per_atom": 49, "cohesive_energy_eV_per_atom": 4.94, "band_gap_eV": 0.0, "states_at_fermi_level_per_eV_per_atom": 1.13, "unenhanced_sommerfeld_coefficient_mJ_per_K2_per_mol_of_atoms": 2.66, "density_g_per_cm3": 6.54, "volume_Å3_per_atom": 13.35, "magnetic_order": "ferromagnetic", "kind_of_order_is_decided_in_this_method": true, "net_moment_μB_per_formula_unit": 1.07, "dimensions_of_bonding": 3, "is_polar": false, "nearest_neighbours_Å": {"Ti–Fe": 2.59, "Ti–Ni": 2.59}, "neighbours": {"Ti": "4 Ni at 2.59 Å, 4 Fe at 2.59 Å and 6 Ti at 2.99 Å", "Fe": "8 Ti at 2.59 Å and 6 Ni at 2.99 Å", "Ni": "8 Ti at 2.59 Å and 6 Fe at 2.99 Å"}, "lowest_mixture_of_other_formulas": [{"formula": "TiFe", "space_group": "Pm-3m", "share_of_atoms": 0.5, "formation_energy_eV_per_atom": -0.228, "structure_is_from": "the Materials Project"}, {"formula": "TiNi", "space_group": "Cmcm", "share_of_atoms": 0.5, "formation_energy_eV_per_atom": -0.4, "structure_is_from": "the Materials Project"}], "energy_above_that_mixture_meV_per_atom": 49}, "measured": ["Measured on Ti2FeNi (alloy, Pm-3m): formation enthalpy -136.8 kJ/mol (300 K, solution calorimetry in liquid Al).", "Measured on Ti2FeNi (alloy, Pm-3m): formation enthalpy -136.8 kJ/mol, or -0.3545 eV/atom (300 K, solution calorimetry in liquid Al)."], "notes_on_the_results": {"notes": ["The relaxed crystal is itself among the listed phases, one built by analogy with a form of Ti₂MnNi."]}, "run_times": {"relaxation_and_ground_state": ["The learned potential PET-OMat, first guess at the structure, which DFT may not use (4 atoms): 9 s on 4 vCPUs (AMD EPYC).", "r²SCAN single point, 2 runs (4 atoms, spin-polarised): 14 s (6×6×6 k-mesh) and 14 s (8×8×8 k-mesh, light settings) on 4 vCPUs (Intel Xeon).", "r²SCAN relaxation (4 atoms, 9×9×9 k-mesh, spin-polarised, 5 steps): 21 s on 4 vCPUs (Intel Xeon).", "r²SCAN relaxation, 5 runs (spin-polarised): from 9 s (4 atoms, 16×16×16 k-mesh, 4 steps) to 74 s (16 atoms, 1,024 k-points, 4 steps) on 16 vCPUs (AMD EPYC), summing to 2.3 min.", "r²SCAN single point, 11 runs: from 3 s (4 atoms, 9×9×9 k-mesh, light settings) to 52 s (16 atoms, 216 k-points, spin-polarised, light settings) on 4 vCPUs, summing to 3.8 min.", "r²SCAN single point (16 atoms, 1,024 k-points, spin-polarised): 44 s on 16 vCPUs (AMD EPYC).", "r²SCAN single point with band energies (4 atoms, 16×16×16 k-mesh, bands at 145 k-points, spin-polarised): 22 s on 4 vCPUs (Intel Xeon).", "Together these used 69 vCPU-minutes."]}}